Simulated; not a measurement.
{"formula": "YSc5In3", "space_group": "P6_3/mcm", "property": "Bader charges", "method": {"name": "r²SCAN, with Bader's analysis of the density", "program": "our DFT code", "known_error": "In our tests on over 100 crystals, our DFT code's and VASP's mean charges of an element differed by 0.01 e in the median, and by about 0.3 e at most, in perchlorates, where our DFT code's match a calculation with all the electrons."}, "notes": ["Sites are numbered by element in the order of the structure's list, and are given only where an element's atoms differ by 0.05 e or more.", "A Bader charge is not an oxidation state: in a salt it's usually smaller, and in an alloy it also counts how the atoms share the space.", "Our own script averages the atoms' charges, and gives any maximum of the density on a bond between two like atoms of a non-metal or metalloid to those atoms.", "Electrons between the atoms, as in an electride, count as an atom's unless the density has a maximum there."], "caution": "The crystal's structure or ground state is in some doubt; see the notes after the results.", "structure": {"cell": {"a": 8.806, "c": 6.422}, "sites": [["Y", "2b", 0, 0, 0], ["Sc", "4d", "1/3", "2/3", 0], ["Sc", "6g", 0.3389, 0, 0.25], ["In", "6g", 0.6662, 0, 0.25]], "relaxed_in": "r²SCAN", "starting_structure": "a calculated one from the Alexandria database"}, "values": {"mean_charges_e": {"Y": 1.2, "Sc": 1.23, "In": -2.44}, "charges_of_unlike_sites_e": {"Sc1": 1.18, "Sc2": 1.26}, "mean_basin_volumes_Å3": {"Y": 18.9, "Sc": 14.9, "In": 40.8}}, "ground_state": {"method": "r²SCAN", "program": "our DFT code", "energy_above_hull_meV_per_atom": 19, "magnetic_order": "ferromagnetic"}, "notes_on_the_results": {"notes": ["The remaining notes are on the crystal's structure and ground state.", "DFT often gives a metal weak moments that the real one lacks, so this one's may not be real."]}, "run_times": {"this_property": ["Our DFT code, r²SCAN single point with Bader charges (18 atoms, 288 k-points, spin-polarised): 56 s on 16 vCPUs (AMD EPYC)."]}}